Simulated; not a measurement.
{"formula": "GaSeF", "space_group": "Pnnm", "property": "effective masses", "method": {"name": "r²SCAN+rVV10 without spin–orbit coupling or phonons, as the bare bands' conductivity masses, averaged over each edge's carriers at 300 K", "program": "The DFT code and BoltzTraP2 26.3.1", "known_error": "In our tests against HSE06 with spin–orbit coupling, r²SCAN's mean masses were 8% off for the electrons of 12 semiconductors and 13% off for the holes of nine, which were mostly too light."}, "notes": ["The layers lie in the ac plane.", "A carrier's mass is the harmonic mean over directions.", "The distance to the next band is the least at one k-point, among the states within 0.1 eV of the edge.", "The remaining notes are on the crystal's structure and ground state.", "The gap in r²SCAN+rVV10 is typically 20 to 30% too narrow, by our tests."], "values": {"electron_mass_mₑ": 0.29, "electron_masses_by_direction_mₑ": {"along c": 0.2, "along b": 0.36, "along a": 0.37}, "electron_mass_within_layers_mₑ": 0.26, "electron_density_of_states_mass_mₑ": 0.29, "effective_density_of_conduction_states_at_300_K_per_cm3": 3.9e+18, "conduction_bottom_at": "Γ", "distance_to_the_next_conduction_band_eV": 0.51, "hole_mass_mₑ": 1.2, "hole_masses_by_direction_mₑ": {"along b": 0.5, "along a": 3.3, "along c": 6.3}, "hole_mass_within_layers_mₑ": 4.3, "hole_density_of_states_mass_mₑ": 2.6, "effective_density_of_valence_states_at_300_K_per_cm3": 1.1e+20, "valence_top_at": "Γ", "distance_to_the_next_valence_band_eV": 0.05}, "structure": {"cell": {"a": 5.15, "b": 11.728, "c": 3.801}, "sites": [["Ga", "4g", 0.0412, 0.1736, 0], ["Se", "4g", 0.1777, 0.6422, 0], ["F", "4g", 0.2138, 0.9288, 0]], "relaxed_in": "r²SCAN+rVV10", "starting_structure": "a calculated one from the Alexandria database"}, "ground_state": {"method": "r²SCAN+rVV10", "program": "dft", "energy_above_hull_meV_per_atom": 99, "magnetic_order": "none"}, "run_times": {"this_property": ["r²SCAN+rVV10 single point with band energies, 6 runs (12 atoms, 40 k-points): from 7 s (bands at 56 k-points) to 20 s (bands at 320 k-points) on 16 vCPUs (AMD EPYC), summing to 84 s.", "r²SCAN+rVV10 single point with band energies (12 atoms, 40 k-points, bands at 1 k-point): 8 s on 4 vCPUs (AMD EPYC).", "BoltzTraP2, band interpolation and Boltzmann transport (12 atoms, 5 bands, 673 irreducible k-points): 21 s on 4 vCPUs (AMD EPYC).", "Together these used 24 vCPU-minutes."]}}